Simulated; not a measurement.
{"formula": "Ca3HfZr2As6", "space_group": "C2/m", "property": "band gap", "method": {"name": "HSE06, without phonons or spin–orbit coupling", "program": "dft", "known_error": "In our tests HSE06 closed several narrow gaps, of up to 0.3 eV, and an optical one of 0.75 eV. A zero can also be false where the real crystal has a lower symmetry."}, "values": {"band_gap_eV": 0.0}, "structure": {"cell": {"a": 6.85, "b": 11.873, "c": 7.157, "beta": 108.63}, "sites": [["Ca", "2a", 0, 0, 0], ["Ca", "4g", 0, 0.3325, 0], ["Hf", "2d", 0, 0.5, 0.5], ["Zr", "4h", 0, 0.1665, 0.5], ["As", "4i", 0.2442, 0, 0.7257], ["As", "8j", 0.2407, 0.3344, 0.7254]], "relaxed_in": "r²SCAN", "starting_structure": "a calculated one from the Alexandria database"}, "ground_state": {"method": "r²SCAN", "program": "dft", "energy_above_hull_meV_per_atom": 0, "band_gap_eV": 0.0, "band_gap_with_spin_orbit_eV": 0.0, "magnetic_order": "none"}, "run_times": {"this_property": ["HSE06 single point with band energies (12 atoms, 4×4×4 k-mesh, bands at 3 k-points): 40 s on 16 vCPUs (AMD EPYC)."]}}